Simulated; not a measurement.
{"formula": "ZnMoO4", "space_group": "P2_1/c", "property": "elastic stiffness", "method": {"name": "r²SCAN, from the stresses under strains of about 1% with the atoms relaxed, at 0 K", "program": "dft", "known_error": "In our tests of r²SCAN on semiconductors and insulators without moments, the bulk modulus was typically 6% from the measured one (167 crystals), and the shear modulus 4%, mostly too high (57)."}, "notes": ["The constants are the independent ones, in Voigt's notation, with x along a and y in the plane of a and b.", "The first three moduli are a polycrystal's, as Hill's means of Reuss's and Voigt's bounds, and they give the sound speeds and the Debye temperature. The hydrostatic bulk modulus is a single crystal's, in the limit of zero pressure. The minimum conductivity is Cahill's estimate of what vibrations alone would carry in the same solid fully disordered, at high temperature, and isn't the crystal's.", "An elastically stable crystal can still have unstable vibrations.", "The remaining notes are on the crystal's structure and ground state.", "In a wide-gap oxide of Ti, V, Nb, Ta, Mo or W, the gap in r²SCAN is typically 0 to 15% below the measured edge of absorption, by our tests."], "caution": "The crystal's structure or ground state is in some doubt; see the notes after the results.", "structure": {"cell": {"a": 5.243, "b": 8.404, "c": 8.27, "beta": 113.31}, "sites": [["Zn", "4e", 0.0808, 0.0358, 0.3351], ["Mo", "4e", 0.3553, 0.6967, 0.5675], ["O", "4e", 0.124, 0.6359, 0.0135], ["O", "4e", 0.251, 0.5705, 0.3807], ["O", "4e", 0.3197, 0.5979, 0.7446], ["O", "4e", 0.305, 0.23, 0.3696]], "relaxed_in": "r²SCAN", "starting_structure": "a calculated one from the Alexandria database"}, "values": {"bulk_modulus_GPa": 53.9, "shear_modulus_GPa": 23.6, "young_modulus_GPa": 61.8, "poisson_ratio": 0.31, "elastically_stable": true, "elastic_constants_GPa": {"C11": 88.9, "C12": 28.5, "C13": 50.2, "C22": 89.4, "C23": 42.4, "C33": 80.0, "C44": 26.6, "C55": 30.8, "C66": 21.2, "C15": -11.0, "C25": -4.0, "C35": -15.8, "C46": -1.3}, "density_g_per_cm3": 4.47, "hydrostatic_bulk_modulus_GPa": 52.2, "bulk_modulus_bounds_GPa": [52.2, 55.6], "shear_modulus_bounds_GPa": [22.3, 24.9], "universal_anisotropy_index": 0.63, "bulk_over_shear_modulus": 2.28, "young_moduli_along_x_y_z_GPa": [57.3, 66.2, 40.0], "linear_compressibilities_along_x_y_z_per_TPa": [6.4, 6.43, 6.34], "longitudinal_sound_speed_km_per_s": 4.37, "transverse_sound_speed_km_per_s": 2.3, "mean_sound_speed_km_per_s": 2.57, "debye_temperature_K": 318, "minimum_lattice_thermal_conductivity_W_per_m_K": 0.86}, "measured": ["Measured on ZnMoO4 (P-1): density 4.34 g/cm³."], "ground_state": {"method": "r²SCAN", "program": "dft", "energy_above_hull_meV_per_atom": 0, "magnetic_order": "none"}, "notes_on_the_results": {"notes": ["The remaining notes are on the crystal's structure and ground state.", "The crystal's relaxation moved far from the starting structure."]}, "run_times": {"this_property": ["r²SCAN relaxation in a fixed cell for the elastic constants, 9 runs (24 atoms, 60 k-points): from 12 s (2 steps) to 27 s (6 steps) on 16 vCPUs (AMD EPYC), summing to 3.1 min."]}}